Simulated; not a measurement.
{"formula": "NaSr3BiO6", "space_group": "R-3c", "property": "Bader charges", "method": {"name": "r²SCAN, with Bader's analysis of the density", "program": "our DFT code", "known_error": "In our tests on over 100 crystals, our DFT code's and VASP's mean charges of an element differed by 0.01 e in the median, and by about 0.3 e at most, in perchlorates, where our DFT code's match a calculation with all the electrons."}, "notes": ["A Bader charge is not an oxidation state: in a salt it's usually smaller, and in an alloy it also counts how the atoms share the space.", "Our own script averages the atoms' charges, and gives any maximum of the density on a bond between two like atoms of a non-metal or metalloid to those atoms.", "The values leave out spin–orbit coupling.", "The remaining notes are on the crystal's structure and ground state.", "The gap in r²SCAN is typically 20 to 30% too narrow, by our tests."], "values": {"mean_charges_e": {"Na": 0.86, "Sr": 1.6, "Bi": 2.48, "O": -1.36}, "mean_basin_volumes_Å3": {"Na": 8.3, "Sr": 17.1, "Bi": 12.1, "O": 16.1}}, "structure": {"cell": {"a": 9.955, "c": 11.739}, "sites": [["Na", "6a", 0, 0, 0.25], ["Sr", "18e", 0.3501, 0, 0.25], ["Bi", "6b", 0, 0, 0], ["O", "36f", 0.0297, 0.1868, 0.397]], "relaxed_in": "r²SCAN", "starting_structure": "a calculated one from the Materials Project"}, "ground_state": {"method": "r²SCAN", "program": "our DFT code", "energy_above_hull_meV_per_atom": 0, "magnetic_order": "none"}, "run_times": {"this_property": ["Our DFT code, r²SCAN single point with Bader charges (22 atoms, 128 k-points): 29 s on 4 vCPUs (AMD EPYC)."]}}